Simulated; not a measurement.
{"formula": "YAl3N4", "space_group": "Cm", "property": "a dopant's or impurity's charge states, levels and formation energy", "of": {"defect": "Sn on Y's site"}, "series": ["Guests on Y's site in YAl3N4 (Cm)", "Sn on Y's site in different crystals"], "results": {"r²SCAN": {"method": {"name": "r²SCAN supercell at one k-point, searched from several starting structures in PBEsol, corrected for its size, and set against HSE06's band edges, with the energies of the states that are stable or nearly so from a larger supercell of 144 atoms", "program": "VASP 6.6.1 for the supercells and the alignment of the band edges, and our DFT code for the host's permittivities, gap in HSE06 and competing phases, with our own scripts for the search, the relaxations and the size correction", "known_error": "As it's run here, 16 levels of single donors were 0.12 eV from measured ones on average, or 39% of their mean depth. It gave no value for 4 more, which may be the harder ones. The tests of the method as it's run here weren't blind: the calculation, and our rules for which values count, were refined after results on those cases had been seen, though nothing was fitted to them. With earlier builds and no larger supercell, a blind test missed our pass mark on 20 donors, whose depths were 0.15 eV from measured ones on average (75% of the mean depth). Formation energies were checked only for 8 interstitial 3d metals in Si, and were 0.43 eV (16%) from measured ones on average, and mostly too low.", "formation_energies": "They are VASP's, all lowered by 0.05 eV, which is our DFT code's difference from it on single points at a charge of +1, each with its own elements. That is because VASP's PAW files here are lighter."}, "values": {"host_band_gap_in_HSE06_eV": 3.71, "stable_charges": [1, 0], "further_charges_may_be_stable": true, "transition_levels": [{"charges": "+1/0", "above_valence_band_eV": null, "below_conduction_band_eV": null}], "formation_energy_with_fermi_level_at_valence_band_top_eV": {"+1": -2.65, "0": null, "-1": 4.96}, "formation_energy_with_fermi_level_in_mid_gap_eV": -0.79, "growth_for_these_energies": {"favours_the_defect": "most", "chemical_potentials_from_elements_at_0_K_eV": {"Sn": 0.0, "Y": -2.89}, "in_equilibrium_with": ["the phases into which the crystal would decompose, in its place", "N₂ gas at 1000 K and 1 bar", "elemental Sn", "solid YN from the Materials Project"]}, "unpaired_electrons": {"+1": 0, "0": 1}}, "bader_charges": {"method": "Bader's partition of r²SCAN's density in our DFT code, on VASP's structures and spins, in units of e. They are usually much smaller than formal charges.", "by_the_cell's_charge": {"+1": {"guest": 2.0, "atom_that_it_replaces": 1.93, "nearest_neighbours": [{"element": "N", "count": 4, "mean_charge": -2.12, "in_the_perfect_crystal": -2.27}]}}}, "second_code": {"method": "Our DFT code repeated the stable states in r²SCAN as single points on VASP's structures and spins, with its own PAW files and its own energies of the elements. It then searched each for a lower electronic state, with the spin free and the atoms held. The structures, the band edges, any change in a larger supercell and any hydrogen-like estimate are taken from the first calculation, so those aren't checked. For a localised carrier only the closed shell at its structure was repeated, since its energy is taken from that.", "formation_energy_from_the_elements_in_mid_gap": {"VASP_eV": 2.15, "dft_eV": 2.1, "difference_as_percent": -2.5}, "search_by_charge": {"+1": "It found no state more than 0.05 eV lower."}}}, "HSE06": {"method": {"name": "HSE06 supercell at one k-point, with the atoms relaxed from where r²SCAN left them after a search in PBEsol, and corrected for its size, with r²SCAN's changes of energy in a larger supercell of 144 atoms", "program": "Our DFT code, after the semilocal runs in VASP 6.6.1, with our own scripts for the search, the relaxations and the size correction", "known_error": "As it's run here, 19 levels of single donors were 0.10 eV from measured ones on average, or 32% of their mean depth. It gave no value for 1 more, which may be the harder ones. The tests of the method as it's run here weren't blind: the calculation, and our rules for which values count, were refined after results on those cases had been seen, though nothing was fitted to them. With an earlier build of VASP, no larger supercell and the atoms held, a blind test missed our pass mark on 20 donors, whose depths were 0.13 eV from measured ones on average (59% of the mean depth)."}, "values": {"host_band_gap_eV": 3.73, "stable_charges": [1, 0], "further_charges_may_be_stable": true, "transition_levels": [{"charges": "+1/0", "above_valence_band_eV": null, "below_conduction_band_eV": null}]}}, "DD-RSH-CAM": {"method": {"name": "DD-RSH-CAM supercell at one k-point, with the atoms relaxed from where r²SCAN left them after a search in PBEsol, and corrected for its size, with r²SCAN's changes of energy in a larger supercell of 144 atoms", "program": "Our DFT code, after the semilocal runs in VASP 6.6.1, with our own scripts for the search, the relaxations and the size correction", "known_error": "As it's run here, 20 levels of single donors were 0.15 eV from measured ones on average, or 50% of their mean depth, and mostly too deep. The tests of the method as it's run here weren't blind: the calculation, and our rules for which values count, were refined after results on those cases had been seen, though nothing was fitted to them. With an earlier build of VASP, no larger supercell and the atoms held, a blind test missed our pass mark on 17 donors, whose depths were 0.19 eV from measured ones on average (79% of the mean depth)."}, "values": {"host_band_gap_eV": 4.26, "stable_charges": [1, 0], "further_charges_may_be_stable": true, "transition_levels": [{"charges": "+1/0", "above_valence_band_eV": null, "below_conduction_band_eV": null}]}}}, "agreement": "The functionals r²SCAN, HSE06 and DD-RSH-CAM agree that this defect can turn positive (a donor level), and that it is stable at a charge of +1 and 0. A level counts here however deep it is, and needn't dope the crystal. Further charges may be stable in each. No level has a value in two of them. Levels that aren't settled in r²SCAN, HSE06 and DD-RSH-CAM are left out of this comparison, and may differ more. These results aren't independent: the hybrids start from r²SCAN's structures and spins, or from each other's, and try no other charge, and r²SCAN takes HSE06's band edges.", "formation_energy_from_the_elements_in_mid_gap": {"about": "The guest comes from its element at 0 K, and any atom that it replaces returns to its own, so no compound limits their chemical potentials. The Fermi level is in the middle of HSE06's gap, and each method has its own lowest charge there. The elements have r²SCAN's structures and magnetic orders in each method, but for weak moments and moves worth under 0.05 eV, and any change that r²SCAN found in a larger supercell is added in each. Unless it's noted otherwise, the r²SCAN and rev-vdW-DF2 values are VASP's, shifted by our DFT code's difference from it on single points in r²SCAN. The HSE06 value comes from the same code and supercells as its levels, with no dispersion forces. The rev-vdW-DF2 value comes from single points in VASP on r²SCAN's structures and spins, at each charge within 0.5 eV of the lowest in r²SCAN. HSE06's and rev-vdW-DF2's formation energies haven't been checked against measurements. HSE06's value rests on elemental Y, and a hybrid is poorly suited to a metal with partly filled d bands.", "r²SCAN": {"program": "VASP, shifted towards our DFT code", "charge": 1, "energy_eV": 2.1}, "HSE06": {"program": "our DFT code", "charge": 1, "energy_eV": 2.17, "by_charge_with_fermi_level_at_valence_band_top_eV": {"+1": 0.3}}, "rev-vdW-DF2": {"program": "VASP, shifted towards our DFT code", "charge": 1, "energy_eV": 2.11}, "agreement": {"on_the_sign": "they agree", "spread_eV": 0.07, "spread_as_percent_of_the_mean_size": 3}}, "explaining_quantities": {"about": "These are for the first supercell, and the charges that came out stable, except those whose energy is only an estimate. Each functional relaxes from the last one's structure, and stops once it's predicted to gain under 8 meV more (16 in r²SCAN, after its first step), so distances may be a few hundredths of an Å off its own minimum, or still the last one's. One k-point can split bonds that should be equal, by as much as 6% for a soft centre in a narrow gap, and so a splitting of that size doesn't show a real distortion. A guest's move off its site may be false too. Orbitals are Kohn–Sham ones at the supercell's one k-point, which misses the band edges, and count from that functional's own valence-band top with no correction for the cell's charge, so they aren't transition levels. The nearest atoms needn't all be bonded.", "host_band_edges_on_r²SCAN's_structure_with_the_mean_potentials_aligned": {"r²SCAN": {"valence_band_top_eV": 0.0, "conduction_band_bottom_eV": 2.99}, "HSE06": {"valence_band_top_eV": -0.67, "conduction_band_bottom_eV": 3.04}}, "host_static_permittivity_in_r²SCAN_principal_values": [9.7, 9.8, 11.6], "r²SCAN": {"moments_and_shares": "within VASP's atomic spheres", "nearest_atoms_of_the_replaced_atom_Å": {"N": [2.13, 2.13, 2.2, 2.21]}, "by_charge": {"+1": {"nearest_atoms_Å": {"N": [2.01, 2.01, 2.06, 2.06]}, "guest_off_its_site_Å": 0.04, "largest_move_of_a_host_atom_Å": 0.15, "the_cell's_moment_μB": 0, "highest_filled_orbital": {"eV": -0.11, "percent_on_the_guest": 0}, "lowest_empty_orbital": {"eV": 3.54, "percent_on_the_guest": 8}}, "0": {"is_settled": false, "nearest_atoms_Å": {"N": [2.08, 2.1, 2.13, 2.14]}, "guest_off_its_site_Å": 0.23, "largest_move_of_a_host_atom_Å": 0.28, "percent_of_the_trapped_carrier_on_the_guest": 25}}}, "HSE06": {"moments_and_shares": "Hirshfeld's and Voronoi's, in our DFT code", "nearest_atoms_of_the_replaced_atom_Å": {"N": [2.12, 2.12, 2.19, 2.21]}, "by_charge": {"+1": {"nearest_atoms_Å": {"N": [2.0, 2.0, 2.06, 2.06]}, "guest_off_its_site_Å": 0.04, "largest_move_of_a_host_atom_Å": 0.15, "the_cell's_moment_μB": 0, "highest_filled_orbital": {"eV": -0.1, "percent_on_the_guest": 0}, "lowest_empty_orbital": {"eV": 4.36, "percent_on_the_guest": 6}}}}, "DD-RSH-CAM": {"moments_and_shares": "Hirshfeld's and Voronoi's, in our DFT code", "nearest_atoms_of_the_replaced_atom_Å": {"N": [2.12, 2.12, 2.19, 2.21]}, "by_charge": {"+1": {"nearest_atoms_Å": {"N": [2.0, 2.0, 2.06, 2.06]}, "guest_off_its_site_Å": 0.04, "largest_move_of_a_host_atom_Å": 0.15, "the_cell's_moment_μB": 0, "highest_filled_orbital": {"eV": -0.11, "percent_on_the_guest": 0}, "lowest_empty_orbital": {"eV": 4.99, "percent_on_the_guest": 5}}}}}, "structure": {"host": {"relaxed_in": "r²SCAN", "relaxed_by": "our DFT code", "cell": {"a": 11.845, "b": 3.271, "c": 5.736, "beta": 118.34}, "sites": [["Y", "2a", 0, 0, 0], ["Al", "2a", 0.2359, 0, 0.8852], ["Al", "2a", 0.4979, 0, 0.4855], ["Al", "2a", 0.7508, 0, 0.414], ["N", "2a", 0.053, 0, 0.6809], ["N", "2a", 0.3036, 0, 0.2896], ["N", "2a", 0.5731, 0, 0.2669], ["N", "2a", 0.7878, 0, 0.784]], "starting_structure": "an ordered model of a disordered alloy, made by putting other elements into a structure from the Materials Project or the Crystallography Open Database and relaxing it with the learned potential PET-OMat"}, "defect_in_r²SCAN": {"supercell_vectors_Å": [[0.0, -9.812, 0.0], [9.133, 0.0, 5.029], [-8.634, -4.906, 5.067]], "the_16_nearest_atoms_from_the_guest_by_charge_Å": {"+1": [["N", 0.18, -1.52, 1.3], ["N", 0.17, 1.52, 1.3], ["N", 1.44, 0.0, -1.47], ["N", -1.79, 0.0, -1.02], ["Al", 3.14, 0.0, -0.51], ["Al", -1.32, -1.6, 2.46], ["Al", -1.32, 1.61, 2.46], ["Al", -1.3, 0.0, -2.95], ["Y", 0.04, -3.25, 0.02], ["Al", 1.9, -1.6, 2.1], ["Al", 1.9, 1.61, 2.1], ["N", 2.89, 0.0, 1.5], ["Y", 0.04, 3.26, 0.02], ["Al", -2.77, -1.66, -0.52], ["Al", -2.77, 1.66, -0.53], ["Al", 1.38, -1.65, -2.56]], "0, not settled": [["N", 0.17, 1.59, 1.32], ["N", 0.22, -1.41, 1.54], ["N", 1.55, 0.27, -1.44], ["N", -1.89, 0.26, -0.98], ["Y", 0.05, -3.03, 0.09], ["Al", -2.75, -1.44, -0.46], ["Al", 1.38, -1.42, -2.44], ["Al", -1.31, 0.21, -2.86], ["Al", 3.17, 0.21, -0.43], ["Al", -1.3, -1.44, 2.58], ["Al", 1.94, -1.43, 2.22], ["N", 2.91, 0.18, 1.59], ["Al", -1.29, 1.76, 2.52], ["Al", 1.88, 1.75, 2.15], ["Al", -2.78, 1.87, -0.44], ["Y", 0.06, 3.39, 0.1]]}}}, "notes": {"on all the methods": ["Charges from +1 to −1 were calculated, in a supercell of 72 atoms whose images lie 9.8 Å apart. There, at one mean-value k-point, away from Γ, VASP relaxed 24 defect structures with PBEsol, and then, with r²SCAN, the best at each charge that the defect held. A relaxation stops, often at its first step in the second functional, once it is predicted to gain under 4 meV more in the first or 8 meV in the second (16 after its first step), and that gain is counted. One that runs out of steps may have up to 50 meV left. The size correction (after Kumagai and Oba) uses a static permittivity of 9.7 to 11.6 by axis. Of the structures in PBEsol, 8 began from random distortions, at charges of +1 and 0. Where PBEsol left other forms near the best there, the lowest few were relaxed in r²SCAN too. Last, two in PBEsol began from the best structure of a nearby charge. That stage found no clearly lower state that is counted.", "Only the nearest neighbours are listed, so longer bonds may be left out.", "Every value leaves out spin–orbit coupling, which in r²SCAN hardly changes the host's gap.", "The host was relaxed with its symmetry kept. On a coarser k-mesh that both codes took, VASP's gap with the supercell's PAW files differs from our DFT code's in HSE06 by −0.021 eV (−0.6%), and in DD-RSH-CAM by −0.032 eV (−0.8%).", "DD-RSH-CAM's share of exact exchange comes from the electronic permittivity in r²SCAN, and wasn't made self-consistent. Fitted to the screening in the random-phase approximation on r²SCAN's bands, its inverse range is 1.39 Å⁻¹.", "The search can still miss a lower structure. In 91 settled defects of a random sample, twelve further random starting structures at each charge that they held lowered the least energy at some Fermi level by over 0.1 eV in 11, in r²SCAN's first supercell. The median of those falls was 0.4 eV (17% of the gap), and the largest 1.9 eV. Counting unstable charges too, 27 of 424 states fell by over 0.1 eV. This record's values include no such further random structures.", "To scale any error here, 0.1 eV is 2.7% of this crystal's gap in HSE06. The tests and other runs of ours that the methods' notes cite mostly used earlier builds of the programs."], "on r²SCAN": ["Aligned by the mean electrostatic potential, HSE06's valence-band top lies 0.67 eV below r²SCAN's, and its conduction-band bottom 0.05 eV above r²SCAN's, whose gap is 2.99 eV with the supercell's settings. Unless it is said below, a deep level stays put while those edges move, so its depth changes by that edge's shift.", "With r²SCAN, VASP also relaxed the states that are stable or nearly so in a larger supercell, of 144 atoms whose images lie 12.4 Å apart, and corrected them likewise. That changed their energies by 0.00 eV at +1 and −0.04 eV at 0 with the electron trapped. The results include those changes, while the structures and the relaxation that follows a capture are the first cell's. Any other charge takes the change of the nearest one that was repeated without a trapped carrier. Counting from the valence-band top, the first cell alone gave (+1/0) at 3.29 eV. Not all of that is settled.", "It isn't known whether the defect can turn negative.", "At a charge of +1, it has 4 N at 2.01 to 2.06 Å, where Y had 4 N at 2.12 to 2.21 Å. At a charge of 0 the defect has the localised electron. 25% of its orbital is on one Sn, with 42% in all on three N and 11% on one Y nearby. The Sn's 4 bonds to N, of 2.01 to 2.06 Å, lengthen by 0.08 Å. The Sn moves 0.20 Å relative to those neighbours.", "These energies put the crystal 276 meV per atom above its competing phases of other formulas, so it is taken as level with them, which narrows the chemical potentials' range or fixes them.", "The following capture's numbers are only for information, and aren't settled, since the energy of one of its two charges isn't. At a charge of 0 the defect can capture a hole from the valence-band top, which frees 3.25 eV. The atoms then move, by 2.9 amu^½ Å in mass-weighted distance, and give 1.00 eV to phonons, so the emission peaks at 2.25 eV. Of that relaxation, 0.20 eV is the correction for the cell's size, mostly for the ions' polarisation beyond it. The motion and its forces are only those within the cell. By the forces that set off that motion, the phonons' mean energy is 62 meV, and so the Huang–Rhys factor is 16. That makes the band 0.59 eV wide at half its height in the cold, and 0.64 eV at 300 K. The two states' parabolas cross 1.3 eV up, which is the classical barrier to capture without light. Any error in HSE06's gap passes into these energies.", "At a charge of 0 the electron is loosely trapped. In our tests such ones came out up to 1.1 eV deeper than in HSE06, so that charge's energy and levels aren't settled.", "These numbers aren't settled, and are only for information. With the Fermi level at the valence-band top, the formation energy came out at 0.61 eV at a charge of 0. A localised carrier's energy is from an orbital of the distorted cell without it, and moves with its band edge from r²SCAN to HSE06. Counted from the valence-band top, the runs put the level (+1/0) at 3.25 eV.", "N₂ is taken as no richer than at 1000 K and 1 bar, and all else is at 0 K. With the Fermi level less than 2.65 eV above the valence-band top its energy is below zero, so it would form until it had pushed the Fermi level back. No growth is in equilibrium with so unstable a crystal. ", "HSE06 often makes so wide a gap too narrow, by a few tenths of an eV or, in the widest, by over 2 eV, so levels may lie further from one edge or both than is given, and one just inside the true gap may be missed. The edges' error also passes into the formation energies of charged states, and of those with a shallow or localised carrier.", "The chemical potentials rest on energies at 0 K in r²SCAN, by our DFT code, of the elements, the host and any competing phases, each relaxed within its symmetry and searched for lower magnetic states in small cells. Those phases were picked from lists of known and predicted crystals by earlier calculations and learned potentials' estimates, so one may have been missed. Unmeasured cells that seem to be only the host with a little of the guest weren't counted."], "on HSE06": ["Our DFT code then relaxed the perfect cell and four of the defect's structures in HSE06, on the same lattice. The perfect cell's atoms moved by up to 0.01 Å, which gained 0.02 eV, and the defect's structures were given the same moves beforehand. The valence-band top and the gap of 3.73 eV are HSE06's by our DFT code for the crystal's own cell, whose atoms were relaxed likewise, but on a k-mesh and with its symmetry kept. That widened the gap by 0.02 eV.", "At each structure's end our DFT code searched for a lower electronic state, with the net spin free. The atoms were held in that search, so it can miss a state that is lower only once they have moved. For the states that count it found none more than 0.03 eV lower.", "With r²SCAN, VASP also relaxed the states that are stable or nearly so in a larger supercell, of 144 atoms whose images lie 12.4 Å apart, and corrected them likewise. That changed their energies by 0.00 eV at +1 and −0.04 eV at 0. HSE06 wasn't run in that cell, and its energies at those charges are given the same changes. Any other charge takes the change of the nearest one that was repeated without a trapped carrier. Where its own electron is spread and not trapped, that state takes the change of the one without it.", "As the Fermi level rises through the gap, the defect's charge goes from +1 to 0. (+1/0) isn't settled: at a charge of 0, the study in r²SCAN, with self-interaction taken out, traps its electron, and the hybrid binds it less than that study does, and by under 0.6 eV if at all, starting from a structure from that study. It isn't known whether the defect can turn negative.", "Counting from the valence-band top, the study from r²SCAN's energies, in HSE06's gap of 3.71 eV on r²SCAN's structure, has (+1/0) at 3.25 eV. That study's energy at a charge of 0 isn't plain r²SCAN's, whose self-interaction tends to spread a carrier. The trapped electron's energy is taken from its orbital, as calculated in the same structure without that carrier. Not all of that study's levels are settled.", "At a charge of +1, it has 4 N at 2.00 to 2.06 Å, where Y had 4 N at 2.12 to 2.21 Å.", "The defect's own relaxation in HSE06 gained 0.01 eV at +1 and 0.01 eV at −1. With self-interaction taken out, the study in r²SCAN traps an electron 0.46 eV from the conduction-band bottom, at a charge of 0. Methods can differ by half an eV or more on such a carrier, even on one structure.", "These further numbers aren't settled. A state at a charge of 0 isn't counted, since a carrier is bound less than in r²SCAN with its self-interaction taken out. If it is counted, then by HSE06's own states, at +1, 0 and −1, (+1/0) lies 0.06 eV below the conduction-band bottom.", "No starting structure put a second electron into the first one's distortion, so a state with two may lie lower than any here, which would deepen its level or add one.", "HSE06 often makes so wide a gap too narrow, by a few tenths of an eV or, in the widest, by over 2 eV, so levels may lie further from one edge or both than is given, and one just inside the true gap may be missed."], "on DD-RSH-CAM": ["Our DFT code then relaxed the perfect cell and four of the defect's structures in DD-RSH-CAM, on the same lattice. The perfect cell's atoms moved by up to 0.01 Å, which gained 0.03 eV, and the defect's structures were given the same moves beforehand. The valence-band top and the gap of 4.26 eV are DD-RSH-CAM's by our DFT code for the crystal's own cell, whose atoms were relaxed likewise, but on a k-mesh and with its symmetry kept. That widened the gap by 0.04 eV. DD-RSH-CAM's share of exact exchange falls from 100% at short range to 20% at long range, which is the inverse of the crystal's electronic permittivity, and is half way between at 0.3 Å.", "At each structure's end our DFT code searched for a lower electronic state, with the net spin free. The atoms were held in that search, so it can miss a state that is lower only once they have moved. For the states that count it found none more than 0.03 eV lower.", "With r²SCAN, VASP also relaxed the states that are stable or nearly so in a larger supercell, of 144 atoms whose images lie 12.4 Å apart, and corrected them likewise. That changed their energies by 0.00 eV at +1 and −0.04 eV at 0. DD-RSH-CAM wasn't run in that cell, and its energies at those charges are given the same changes. Any other charge takes the change of the nearest one that was repeated without a trapped carrier. Where its own electron is spread and not trapped, that state takes the change of the one without it.", "As the Fermi level rises through the gap, the defect's charge goes from +1 to 0. (+1/0) isn't settled: at a charge of 0, the study in r²SCAN, with self-interaction taken out, traps its electron, and the hybrid binds it less than that study does, and by under 0.6 eV if at all, starting from a structure from that study. It isn't known whether the defect can turn negative.", "Counting from the valence-band top, the study from r²SCAN's energies, in HSE06's gap of 3.7 eV, has (+1/0) at 3.25 eV. That puts (+1/0) 0.46 eV below HSE06's conduction-band bottom. That study's energy at a charge of 0 isn't plain r²SCAN's, whose self-interaction tends to spread a carrier. The trapped electron's energy is taken from its orbital, as calculated in the same structure without that carrier. Not all of that study's levels are settled.", "At a charge of +1, it has 4 N at 2.00 to 2.06 Å, where Y had 4 N at 2.12 to 2.21 Å.", "The defect's own relaxation in DD-RSH-CAM gained 0.01 eV at +1 and 0.03 eV at −1. With self-interaction taken out, the study in r²SCAN traps an electron 0.46 eV from the conduction-band bottom, at a charge of 0. Methods can differ by half an eV or more on such a carrier, even on one structure.", "These further numbers aren't settled. A state at a charge of 0 isn't counted, since a carrier is bound less than in r²SCAN with its self-interaction taken out. If it is counted, then by DD-RSH-CAM's own states, at +1, 0 and −1, (+1/0) lies 0.12 eV below the conduction-band bottom.", "No starting structure put a second electron into the first one's distortion, so a state with two may lie lower than any here, which would deepen its level or add one."]}, "run_times": ["HSE06 single point, with a search for lower states, in our DFT code (72 atoms): 175 s on 8 vCPUs (AMD EPYC).", "HSE06 relaxation, with a search for lower states, in our DFT code, 5 runs (72 atoms): 117 to 1,150 s each on 8 vCPUs (AMD EPYC, Intel Xeon).", "HSE06 band edges of the host in our DFT code (8 atoms): 15 s on 16 vCPUs (AMD EPYC).", "HSE06 relaxation of the host's own cell in our DFT code (8 atoms): 34 s on 8 vCPUs (AMD EPYC).", "HSE06 band edges of the host in our DFT code (8 atoms): 35 s on 8 vCPUs (Intel Xeon).", "DD-RSH-CAM single point, with a search for lower states, in our DFT code (72 atoms): 261 s on 8 vCPUs (AMD EPYC).", "DD-RSH-CAM relaxation, with a search for lower states, in our DFT code, 5 runs (72 atoms): 179 to 1,817 s each on 8 vCPUs (AMD EPYC, Intel Xeon).", "DD-RSH-CAM band edges of the host in our DFT code (8 atoms): 25 s on 16 vCPUs (AMD EPYC).", "DD-RSH-CAM relaxation of the host's own cell in our DFT code (8 atoms): 42 s on 8 vCPUs (AMD EPYC).", "DD-RSH-CAM band edges of the host in our DFT code (8 atoms): 39 s on 8 vCPUs (AMD EPYC).", "HSE06 single point of a reference in our DFT code, 2 runs (2 atoms): 26 to 66 s each on 8 vCPUs (AMD EPYC, Intel Xeon).", "r²SCAN single point, with a search for lower states, in our DFT code, 3 runs (72 atoms): 29 to 57 s each on 8 vCPUs (AMD EPYC, Intel Xeon).", "r²SCAN single point of a reference in our DFT code, 2 runs (2 atoms): 5 to 10 s each on 8 vCPUs (AMD EPYC, Intel Xeon)."]}